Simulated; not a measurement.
{"formula": "C4H6AgN3", "space_group": "Pna2_1", "property": "spin–orbit splittings at the band edges", "method": {"name": "r²SCAN with spin–orbit coupling", "program": "dft", "known_error": "In our tests on 11 semiconductors with no atom heavier than tellurium, r²SCAN's split-off energies were typically 5% under the measured ones (in Carrier and Wei, arXiv:cond-mat/0403409), while its gaps are usually too narrow, and its spin splittings have had only one test against measurement (Sakano et al., arXiv:1205.3005)."}, "notes": ["The bands, and so the gap, were made self-consistent with spin–orbit coupling, with no atom moved.", "The remaining notes are on the crystal's structure and ground state.", "Another structure of this formula may hold other molecules, as an isomer does, and then isn't a form of the same compound.", "The gap in r²SCAN+rVV10 is typically 20 to 30% too narrow, by our tests."], "caution": "The crystal's structure or ground state is in some doubt; see the notes after the results.", "structure": {"cell": {"a": 6.796, "b": 8.207, "c": 9.495}, "sites": [["Ag", "4a", 0.1998, 0.22, 0], ["C", "4a", 0.0011, 0.0743, 0.2705], ["C", "4a", -0.0042, 0.3403, 0.573], ["C", "4a", 0.0048, 0.452, 0.7019], ["C", "4a", 0.2083, 0.4811, 0.7524], ["N", "4a", 0.0164, 0.9618, 0.369], ["N", "4a", 0.1684, 0.0916, 0.195], ["N", "4a", 0.2039, 0.9018, 0.3572], ["H", "4a", 0.0595, 0.4293, 0.175], ["H", "4a", 0.0831, 0.5996, 0.2875], ["H", "4a", 0.0355, 0.2155, 0.6007], ["H", "4a", 0.0971, 0.3824, 0.4911], ["H", "4a", 0.1298, 0.8539, 0.7529], ["H", "4a", 0.1521, 0.6605, 0.0288]], "relaxed_in": "r²SCAN+rVV10", "starting_structure": "a measured one from the Crystallography Open Database"}, "values": {"r²SCAN_gap_without_the_coupling_eV": 3.81, "r²SCAN_gap_with_the_coupling_eV": 3.8, "valence_top_at": "Γ", "conduction_bottom_at": "Γ", "valence_spin_splitting_meV": 0, "valence_spin_splitting_coefficient_α_eV_Å": "under 0.05", "conduction_spin_splitting_meV": 0, "conduction_spin_splitting_coefficient_α_eV_Å": "under 0.05"}, "ground_state": {"method": "r²SCAN+rVV10", "program": "dft", "energy_above_hull_meV_per_atom": 195, "magnetic_order": "none"}, "notes_on_the_results": {"notes": ["Without the coupling, neither edge is a threefold level that lies clear of the other bands, so no split-off energy is given.", "Spins at the valence edge: the band's two branches lie within 1 meV of each other. Near Γ they have no splitting that is linear in k, or one with a coefficient under 0.05 eV Å. The fit gives about 0.042, which is too small to be resolved here.", "Spins at the conduction edge: the band's two branches lie within 1 meV of each other. Near Γ they have no splitting that is linear in k, or one with a coefficient under 0.05 eV Å. The fit gives about 0.017, which is too small to be resolved here.", "The remaining notes are on the crystal's structure and ground state.", "Its volume ends 5% smaller than in the measured structure from which it began.", "Another structure of this formula, a measured one (COD 7200314) in space group I-42d, lies 16 meV per atom below the crystal."]}, "run_times": {"this_property": ["r²SCAN single point (56 atoms, 24 k-points): 31 s on 4 vCPUs (AMD EPYC).", "r²SCAN single point (56 atoms, 72 k-points): 20 s on 16 vCPUs (AMD EPYC).", "r²SCAN single point with band energies, 2 runs (56 atoms, 24 k-points): 11 s (bands at 5 k-points) and 25 s (bands at 60 k-points) on 16 vCPUs (AMD EPYC).", "r²SCAN+SOC single point with band energies (56 atoms, 24 k-points, with a search for the band edges over many further k-points): 2.8 min on 16 vCPUs (AMD EPYC).", "Together these used 62 vCPU-minutes."]}}